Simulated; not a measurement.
{"formula": "YNbO4", "space_group": "C2/c", "property": "point defect", "of": {"defect": "N on O's site", "site": ["O", "8f", 0.2469, 0.4675, 0.2017]}, "method": {"name": "HSE06 supercell at one k-point, with the atoms held where r²SCAN left them after a search in PBEsol, and corrected for its size", "program": "VASP 6.6.1, with our DFT code for the band gap and the permittivities, and pydefect 0.10.1 for the correction", "known_error": "Only two deep acceptors' levels were checked, which were 0.06 and 0.13 eV deeper than measured."}, "notes": ["In such a compound of Nb, HSE06's gap may be too wide as well as too narrow, and the levels' depths err with it.", "The remaining notes are on the crystal's structure and ground state.", "In a wide-gap oxide of Ti, V, Nb, Ta, Mo or W, the gap in r²SCAN is typically 0 to 15% below the measured edge of absorption, by our tests."], "caution": "Some of these results are doubtful; see the notes after them.", "structure": {"cell": {"a": 7.084, "b": 10.985, "c": 5.093, "beta": 131.81}, "sites": [["Y", "4e", 0, 0.1285, 0.25], ["Nb", "4e", 0, 0.6081, 0.25], ["O", "8f", 0.1604, 0.2896, 0.6617], ["O", "8f", 0.2469, 0.4675, 0.2017]], "relaxed_in": "r²SCAN", "starting_structure": "a measured one from the Crystallography Open Database"}, "values": {"host_band_gap_eV": 5.24, "stable_charges": null, "transition_levels": [{"charges": "+3/+2", "above_valence_band_eV": 1.08, "below_conduction_band_eV": 4.16}, {"charges": "+2/-1", "above_valence_band_eV": null, "below_conduction_band_eV": null}]}, "ground_state": {"method": "r²SCAN", "program": "our DFT code", "energy_above_hull_meV_per_atom": 0, "magnetic_order": "none"}, "notes_on_the_results": {"notes": ["Charges from +3 to −1 were calculated, in a supercell of 60 atoms whose images lie 9.8 Å apart. There, at one mean-value k-point, away from Γ, VASP relaxed 17 defect structures with PBEsol, and then, with r²SCAN, the best at each charge that the defect held. A relaxation stops, often at its first step in the second functional, once it is predicted to gain under 4 meV more in the first or 8 meV in the second, and that gain is counted. One that runs out of steps may have up to 50 meV left. The size correction (after Kumagai and Oba) uses a static permittivity of 13 to 30 by axis. Of two sites it is on the one that is lowest at a charge of −1, by 0.18 eV in PBEsol. Its other charges were started only there, and on another site its levels may differ.", "VASP then ran HSE06 on five of the defect's structures and on the perfect cell, with the atoms held. Those are the states that were stable in r²SCAN or might become so, and the hybrid hasn't tested any other charge. The valence-band top is the perfect cell's highest level, moved by r²SCAN's step from its k-point to the true top, and the gap of 5.2 eV is HSE06's by our DFT code.", "The study in r²SCAN has these doubts. The closed shell at a charge of +1 came out unstable beside a stable open one, from whose structure it wasn't started. So a lower form or spin of it may have been missed, and its energy and levels aren't settled. The hybrid ran only on its structures, so a level beside a charge of +1 isn't settled here either.", "As the Fermi level rises through the gap, the defect's charge seems to go from +3 to +2, then −1. (+3/+2) lies 1.08 eV above the valence-band top and 4.16 eV below the conduction-band bottom. (+2/−1) isn't settled, and came out 1.94 eV above the valence-band top and 3.30 eV below the conduction-band bottom. It takes more than one electron at once (negative U), and there the charge +1 lies 0.09 eV higher and 0 lies 0.16 eV higher.", "Counting from the valence-band top, the study from r²SCAN's energies, in the same gap, has (+3/+2) at 1.08 eV; (+2/−1) at 1.87 eV. Not all of that study's levels are settled.", "At a charge of −1, it has 2 Nb at 1.91 to 2.24 Å and 2 Y at 2.33 to 2.38 Å, where O had 1 Nb at 1.92 Å and 2 Y at 2.33 to 2.41 Å. At a charge of +2, with one unpaired electron and 65% of the atoms' spin on one N, it has 1 O at 1.38 Å, 1 Nb at 2.11 Å and 1 Y at 2.38 Å, where O had 1 Nb at 1.92 Å and 2 Y at 2.33 to 2.41 Å, and lies 1.2 Å off the site. At a charge of +3, it has 1 O at 1.26 Å and 1 Y at 2.48 Å, where O had 1 Nb at 1.92 Å and 2 Y at 2.33 to 2.41 Å, and lies 1.4 Å off the site.", "At a charge of +3, HSE06 leaves a force of 1.6 eV/Å, net of any in the perfect cell, on an atom, so that state might gain up to some tenths of an eV by relaxing.", "No charge more positive than +3 was calculated, though it may reach one, so a level may be missing. Only the nearest neighbours are listed, so longer bonds may be left out."]}, "run_times": {"this_property": ["Our DFT code, r²SCAN single point (12 atoms, 75 k-points): 4 s on 4 vCPUs (Intel Xeon).", "Our DFT code, HSE06 single point with band energies (12 atoms, 45 k-points, bands at 6 k-points): 35 s on 16 vCPUs (Intel Xeon).", "Our DFT code, r²SCAN single point with band energies (12 atoms, 128 k-points, bands at 4 k-points): 9 s on 4 vCPUs (Intel Xeon).", "Our DFT code, r²SCAN DFPT Γ-point phonons, permittivity and Born charges with their ground state (12 atoms, 75 k-points): 2.4 min on 16 vCPUs (Intel Xeon).", "pydefect, finite-size charge corrections, 22 runs: 2 to 3 s each on 4 vCPUs, summing to 51 s.", "Its runs, timed or not, include those on the perfect crystal, and the semilocal search for the defect's structures."]}}